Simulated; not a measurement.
{"formula": "Ti2Ni3Ir3", "space_group": "Pmmm", "property": "optical response and colour of a metal", "method": {"name": "r²SCAN", "program": "dft", "known_error": "In our tests on 21 metals, its reflectance near 633 nm missed the measured one by 4 percentage points in the median, but by 19 to 28 in copper, TiN and AuAl₂, and in an earlier test by 38 in VN."}, "notes": ["The spectrum is that of independent particles, without local fields or spin–orbit coupling. The free electrons' damping isn't calculated, but taken as 0.1 eV. The transitions between bands are smeared by 0.1 eV, and their lifetimes, which would smooth peaks and dips, are left out.", "A reflectance is a flat surface's at normal incidence, and the colour is that of its mirror reflection in daylight. They and ε are means over polarisations. The film is free-standing and has that mean ε, and the sunlight is AM1.5G. The sphere is far smaller than the wavelength, and a value for a range is a mean over photon energy.", "These are the figures of the magnetic order that is given, and can change much with that order. The plasma energy and colour can be far off if the moments are false.", "The lowest plasmon is taken as the first energy at which ε₁ rises through zero with an ε₂ under 2, or under 5 if that zero is sharp. The strongest peak of energy loss can lie far higher. Over 8 eV ε₁ often grazes zero, so the plasmon can be many eV wide, and another zero could have counted. Its energy hasn't been tested against measurement."], "caution": "The crystal's structure or ground state is in some doubt; see the notes after the results.", "values": {"unscreened_plasma_energy_of_free_electrons_eV": 3.86, "least_unscreened_plasma_energy_over_polarisations_eV": 3.7, "polarisation_of_plasmon_and_onset": "along b", "lowest_plasmon_eV": 23.71, "interband_onset_eV": null, "reflectance_percent": {"450 nm": 65, "550 nm": 65, "633 nm": 63, "650 nm": 63}, "permittivity_at_633_nm": {"ε1": 12, "ε2": 46}, "interband_ε2": {"0.5 eV": 78, "0.75 eV": 49, "1 eV": 36, "1.25 eV": 33, "1.5 eV": 37, "2 eV": 46, "3 eV": 30, "5 eV": 8.0}, "colour_CIELAB": {"L*": 84, "a*": -1, "b*": 0, "C*": 1}, "sunlight_absorbed_by_an_opaque_piece_percent": 37, "daylight_through_a_10_nm_film_percent": 8, "width_of_hyperbolic_range_eV": 0.0, "absorption_of_a_small_sphere_in_water_um2_per_um3": {"400 to 700 nm": 6.8, "700 to 1350 nm": 2.9}, "mean_interband_ε2_from_800_to_2500_nm": 43}, "structure": {"cell": {"a": 3.636, "b": 3.762, "c": 7.576}, "sites": [["Ti", "2q", 0, 0, 0.2477], ["Ni", "1b", 0.5, 0, 0], ["Ni", "1e", 0, 0.5, 0], ["Ni", "1g", 0, 0.5, 0.5], ["Ir", "1d", 0.5, 0, 0.5], ["Ir", "2t", 0.5, 0.5, 0.2409]], "relaxed_in": "r²SCAN", "starting_structure": "a calculated one from the Alexandria database"}, "ground_state": {"method": "r²SCAN", "program": "dft", "energy_above_hull_meV_per_atom": 12, "magnetic_order": "ferromagnetic"}, "notes_on_the_results": {"notes": ["The free electrons' plasma energy is 3.86 eV (3.7 along a, 4.1 along b and 3.7 along c). The plasmon is given for light polarised along b, where the crystal conducts best. That polarisation's ε₁ first rises through zero at 0.74 eV, but with an ε₂ of 57 that is too damped to count as a plasmon. The lowest zero that is sharp, or has little loss, is the plasmon at 23.71 eV.", "Up to 8 eV, the mean ε₂ of the transitions between bands has a local peak of 46 at 2.1 eV. For light polarised along b, the ε₂ of the transitions between bands is already over 1 at 0.3 eV, the lowest energy that is looked at, so no onset is given. A clear window, in which it stays under 1 just above the plasmon, is looked for only where the plasmon lies under 5 eV.", "At 633 nm, depending on the polarisation, it reflects 66% along a, 62% along b and 60% along c, a contrast of 6 points.", "The absorption of a small sphere of it in water has no strong, clear peak between 0.5 and 5 eV, but rises to 58 μm² per μm³ by 5 eV. The sphere's plasmon needs ε₁ near −3.5 and a small ε₂.", "From 0.54 eV to 1.12 eV, ε₁ is negative for one polarisation and positive for another, and that is the widest of several such stretches. But to count as hyperbolic it has to be larger in size than ε₂ in both, and no such range is 0.05 eV wide. Within that stretch it comes nearest at 0.75 eV, where ε is 15 + 38i along a, 0.50 + 56i along b and −25 + 65i along c.", "The remaining notes are on the crystal's structure and ground state.", "DFT often gives a metal weak moments that the real one lacks, so this one's may not be real."]}, "run_times": {"this_property": ["r²SCAN single point with independent-particle optics (8 atoms, 880 k-points, 440-point k-mesh for the optics, 140 bands, k·p interpolation between the k-points, spin-polarised): 84 s on 16 vCPUs (AMD EPYC)."]}}